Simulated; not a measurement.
{"formula": "Sr8Pd2P", "space_group": "C2/m", "property": "relaxed structure and formation energy", "method": {"name": "r²SCAN+rVV10", "program": "dft", "known_error": "On layered crystals in our tests, it missed measured formation enthalpies by 0.08 eV per atom and volumes by 1.9% on average. Its competing phases and elements may have used any of our builds. Put on one zero, their energies agreed within 0.13 meV per atom in nine of ten, but about one magnetic run in fifty ended in another state."}, "notes": ["A learned potential took the relaxation's first steps, and DFT finished it. No distortion of lower symmetry was looked for, except any that an order of spins or orbitals brings, so the crystal may be unstable against one.", "The hull is built from a list of measured and predicted phases of these elements, in the same method. Most of those were relaxed by a learned potential and then loosely by DFT, which in a few left the potential's cell as it was.", "In our tests the cohesive energies of 22 transition metals missed by 0.4 eV per atom on average, and a compound carries its elements' errors in proportion.", "The states at the Fermi level are averaged over about 0.1 eV.", "A label such as Sr1 counts that element's sites, in the structure's order.", "Our list of phases has no other structure of this formula, so none was compared."], "caution": "Some of these results are doubtful; see the notes after them.", "structure": {"cell": {"a": 12.996, "b": 9.637, "c": 7.409, "beta": 101.17}, "sites": [["Sr", "4i", 0.1719, 0, 0.3168], ["Sr", "4i", 0.4275, 0, 0.7321], ["Sr", "8j", 0.1313, 0.1921, 0.8176], ["Pd", "4i", 0.3278, 0, 0.0594], ["P", "2a", 0, 0, 0]], "relaxed_in": "r²SCAN+rVV10", "before_relaxation": {"source": "a calculated one from the Alexandria database", "space_group": "C2/m", "cell": {"a": 13.113, "b": 9.725, "c": 7.426, "beta": 100.89}, "sites": [["Sr", "4i", 0.1694, 0, 0.3171], ["Sr", "4i", 0.4267, 0, 0.7315], ["Sr", "8j", 0.1318, 0.1919, 0.8186], ["Pd", "4i", 0.328, 0, 0.0629], ["P", "2a", 0, 0, 0]]}}, "values": {"formation_energy_eV_per_atom": -0.426, "energy_above_hull_meV_per_atom": 116, "cohesive_energy_eV_per_atom": 2.97, "band_gap_eV": 0.0, "states_at_fermi_level_per_eV_per_atom": 0.74, "unenhanced_sommerfeld_coefficient_mJ_per_K2_per_mol_of_atoms": 1.75, "density_g_per_cm3": 3.45, "volume_Å3_per_atom": 41.38, "magnetic_order": "none", "dimensions_of_bonding": 2, "is_polar": false, "nearest_neighbours_Å": {"Sr–P": 2.91, "Sr–Pd": 2.96}, "neighbours": {"Sr1": "1 P at 2.91 Å and 1 Pd at 3.04 Å (P–Sr–Pd 90°)", "Sr2": "2 Pd at 2.96 and 3.25 Å (99° apart)", "Sr3": "1 P at 3.01 Å and 2 Pd at 3.12 and 3.37 Å", "Pd": "7 Sr at 2.96 to 3.37 Å", "P": "6 Sr (2 at 2.91 and 4 at 3.01 Å) [PSr₆ octahedron, angles 76 to 104°]"}, "shortest_distances_of_other_pairs_Å": {"Sr–Sr": 3.7}, "lowest_mixture_of_other_formulas": [{"formula": "Sr7Pd3", "space_group": "Pnma", "share_of_atoms": 0.468, "formation_energy_eV_per_atom": -0.401, "structure_is_by_analogy": true}, {"formula": "Sr6Pd", "space_group": "Pnma", "share_of_atoms": 0.289, "formation_energy_eV_per_atom": -0.204, "structure_is_from": "Alexandria"}, {"formula": "Sr5P3", "space_group": "P6_3/mcm", "share_of_atoms": 0.242, "formation_energy_eV_per_atom": -1.217, "structure_is_by_analogy": true}], "energy_above_that_mixture_meV_per_atom": 116}, "notes_on_the_results": {"notes": ["The strongest bonds, judged by their lengths, form layers, and the shortest contact between those is Sr–Sr at 4.07 Å.", "The formation energy is relative to fcc Sr (ferromagnetic in r²SCAN+rVV10, unlike the real metal; the moments lower that metal by about 8 meV per Sr atom), fcc Pd (ferromagnetic in r²SCAN+rVV10, unlike the real metal; the moments lower that metal by about 10 meV per Pd atom) and black P (measured enthalpies usually start from red P or else from white P, which lies higher).", "No moments survive from a start with parallel spins.", "The Sr–Sr contact of 4.07 Å isn't counted as a bond, but is at most 5% longer than the bonds in Sr metal, so the crystal's bonding may well be three-dimensional after all."]}, "run_times": {"relaxation_and_ground_state": ["The learned potential PET-MAD, first guess at the structure, which DFT may not use (11 atoms): 14 s on 4 vCPUs (AMD EPYC).", "r²SCAN+rVV10 single point (11 atoms, 24 k-points, spin-polarised): 24 s on 4 vCPUs (AMD EPYC).", "r²SCAN+rVV10 single point, 2 runs (11 atoms, 80 k-points, light settings): 7 s and 16 s (spin-polarised) on 16 vCPUs (Intel Xeon).", "r²SCAN+rVV10 relaxation, 2 runs (11 atoms): 21 s (80 k-points, 7 steps) and 37 s (192 k-points, 5 steps) on 16 vCPUs (Intel Xeon).", "r²SCAN+rVV10 single point with band energies (11 atoms, 105 k-points, bands at 149 k-points): 16 s on 16 vCPUs (Intel Xeon).", "Together these used 28 vCPU-minutes."]}}